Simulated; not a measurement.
{"title": "On HfF₄(100), AlCl(CH₃)₂ hands one Cl to one Hf atom, and leaves with one of the surface's halogen atoms", "sort": "barrier of a ligand exchange", "process": "A model of a step in thermal atomic layer etching. Materials and reagents are varied systematically, so this pair needn't be a known or workable etch.", "equation": "F* + AlCl(CH₃)₂ → Cl* + AlF(CH₃)₂", "notation": "A star marks what is bound to the surface. Each gas is the one written molecule, though some would condense or form dimers, as those of Al and Ga do strongly.", "surface": "HfF₄(100). The reacting atom is one of the top Hf atoms, chosen for its low coordination. It starts with 6 F as neighbours, of which 1 F is terminal. Only paths that hand the ligand to that atom were searched.", "series": [{"series": "On fluorides and fluorinated surfaces, AlCl(CH₃)₂ hands one Cl to a metal atom, and leaves with one of the surface's halogen atoms", "what_changes": "the surface", "here": "HfF₄(100)"}, {"series": "On surfaces of HfF₄, AlCl(CH₃)₂ hands one Cl to a metal atom, and leaves with one of the surface's halogen atoms", "what_changes": "the face or the site", "here": "HfF₄(100)"}, {"series": "On HfF₄(100), a reagent hands one Cl to one Hf atom, and leaves with one of the surface's halogen atoms", "what_changes": "the reagent", "here": "AlCl(CH₃)₂"}, {"series": "On HfF₄(100), a compound of Al hands one Cl to one Hf atom, and leaves with one of the surface's halogen atoms", "what_changes": "the ligands that stay", "here": "AlCl(CH₃)₂"}, {"series": "On HfF₄(100), Al(CH₃)₂L hands one L to one Hf atom, and leaves with one of the surface's halogen atoms", "what_changes": "the ligand L", "here": "Cl"}, {"series": "On HfF₄(100), AlCl(CH₃)₂ hands one Cl after another to one Hf atom", "what_changes": "the number that the atom has already", "here": 0}], "method": {"slab": "The slab was cut from the crystal, at r²SCAN+rVV10's lattice, as a stoichiometric and nonpolar one whose ending the learned potential PET-MAD chose. Both its sides were relaxed in r²SCAN+rVV10 before its lowest atoms were held. For this record DFT relaxed all but the 54 held atoms of the slab's 160 (Hf₃₂F₁₂₈), in a periodic cell of 12.51 by 12.51 Å at 104° (1.52 nm²) that is 30 Å high.", "dft": "Plane-wave PAW DFT, with a cutoff of 570 eV (around which the plane waves fade out), the Γ point alone, Gaussian smearing of 0.02 eV and a dipole correction. Each gas is one molecule in a box, at the same cutoff. Structures were converged on r²SCAN+rVV10's own forces, to 0.03 eV/Å unless a doubt says otherwise, by our optimiser, in which a learned potential only chooses the next point. Each energy is then a single point with a search for lower electronic states, magnetic ones included. The values in HSE06-D3(BJ), rev-vdW-DF2, RPBE and ωB97M-V are such single points on r²SCAN+rVV10's structures, and not those methods' own minima or saddles. RPBE has no dispersion term, so can put a state that dispersion binds, as it does a large adsorbed molecule, far too high.", "search": "Paths were searched with the potential PET-MAD (PET-MAD-S 1.6, learned from r²SCAN without spin), with D3(BJ) added. From 15 choices of reacting atoms it relaxed 272 poses with the bonds half made, tried to climb from 56 of them to saddles, and drove the bonds from 20 other starts, and found 41 paths, repeats included. The choices were of these sorts: Al goes to a terminal F of the same Hf atom; Al goes to a terminal F that isn't bonded to that Hf atom; Al goes to a bridging F of the same Hf atom; Al goes to a bridging F that isn't bonded to that Hf atom. 6 of the lowest paths were then tried in DFT. The record gives one that runs downhill from the gas if there is one, and otherwise the lowest, preferring those without side reactions. Each saddle has a negative curvature in DFT, and was followed down on both sides. A lower path, or another reaction altogether, may exist. Any barrier between the gas and the path's start wasn't searched for in DFT. Where a path's products lie above its saddle, it was ranked mostly by their energy in the potential. The potential also searched for deeper bound states, from about 30 starts in which the ligand had already passed.", "zero_point_terms": "They are harmonic, from the vibrations of 17 atoms at and around the reacting bonds, with all the others held.", "warnings": "The optimiser's points go through the program's interface for dynamics, which can warn of a trajectory's energy whenever the search jumps to an unrelated structure. A real change of electronic state at a given structure shows against its single point, and is then listed as a doubt."}, "known_errors": ["This sort missed our check against the temperatures at which chlorosilanes begin to exchange Cl for F on fluoride powders, which tests only an order. Over 14 cases, the path's highest point over the free reagent in r²SCAN+rVV10 put 16 of 22 like pairs (73%) in the measured order, where the mark was 75% and chance gives 50%. No other reagent or sort of surface was tested. Si(CH₃)₄, which doesn't react, lay above SiCl₄ on 5 of the 5 fluorides that have both values, where the mark was 5 of 6. No single step's measured barrier was found.", "A search with twice the effort and another seed led DFT to a highest saddle or a product over 0.1 eV lower in 8 of 28 repeated cases (by up to 1.19 eV), and to another sort of outcome in 3. On bare oxides alone, it found a lower one in 4 of 7. A finer k-mesh changed 14 cases' energies by 0.003 eV on average (0.4% of their mean size), and by at most 0.01.", "Molecules and crystals passed our check of the changes between like cases, against measured or tabulated enthalpies, which include the vibrations that these energies lack. r²SCAN+rVV10's mean errors, with their shares of the enthalpies' mean size, were 0.17 eV (5%) for 19 sublimations of halides, 0.10 eV (9%) for 13 gaseous dimers and adducts, 0.31 eV (33%) for 9 gas reactions that each exchange two to four F for Cl (half of it from InF₃ alone) and 0.33 eV (35%) for 4 reactions that form gaseous acetylacetonates. In the first two groups its values mostly lie above the enthalpies. On r²SCAN+rVV10's structures the four shares were 4, 8, 50 and 52% in HSE06-D3(BJ); 11, 10, 39 and 46% in rev-vdW-DF2; 43, 42, 41 and 53% in RPBE; 4, 5, 35 and 24% in ωB97M-V.", "Energies are electronic ones, extrapolated to no smearing, with no zero-point, thermal or entropy terms and no spin–orbit coupling. They hold for this slab and coverage, and the slab's size wasn't varied for this case."], "reacting_bonds": {"site_and_mechanism": "Al goes to a terminal F of the same Hf atom", "bonds_to_form": ["Cl162–Hf30", "Al161–F148"], "bonds_to_break": ["Al161–Cl162"], "bonds_free_to_break_or_stay": ["F148–Hf30"]}, "outcome": "One saddle was found on the path. This path's largest rise is from the adsorbed complex to the products apart. Off this path, a larger rise is the leaving molecule's desorption (with any later settling of the surface), after the exchange, from the most strongly bound state that a separate search found.", "values": [{"quantity": "barrier", "definition": "The energy of the saddle less that of the adsorbed complex. The path itself starts 0.16 eV above the latter, and no barrier between those two was calculated.", "eV": {"r²SCAN+rVV10": 0.29, "HSE06-D3(BJ)": 0.29, "rev-vdW-DF2": 0.22, "RPBE": 0.16, "ωB97M-V": 0.23}, "agreement": "The slab's 4 methods with dispersion span 0.07 eV, or 24% of r²SCAN+rVV10's value.", "zero_point_term_to_add_eV": {"r²SCAN+rVV10": -0.01}}, {"quantity": "saddle's energy from the gas", "definition": "The energy of the saddle less that of the reactants apart. It's negative where the saddle lies below the gas's level.", "eV": {"r²SCAN+rVV10": -1.56, "HSE06-D3(BJ)": -1.45, "rev-vdW-DF2": -1.23, "RPBE": -0.14, "ωB97M-V": -1.59}, "agreement": "The slab's 4 methods with dispersion agree on the sign, and span 0.36 eV, or 23% of r²SCAN+rVV10's value. RPBE, without dispersion, has the same sign as r²SCAN+rVV10.", "zero_point_term_to_add_eV": {"r²SCAN+rVV10": 0.06}}, {"quantity": "reverse barrier", "definition": "The energy of the saddle less that of the path's end.", "eV": {"r²SCAN+rVV10": 0.25, "HSE06-D3(BJ)": 0.24, "rev-vdW-DF2": 0.2, "RPBE": 0.17, "ωB97M-V": 0.21}, "agreement": "The slab's 4 methods with dispersion span 0.05 eV, or 20% of r²SCAN+rVV10's value.", "zero_point_term_to_add_eV": {"r²SCAN+rVV10": -0.01}}, {"quantity": "largest rise", "definition": "Each method's own largest rise from one state to a later one, between the reactants and the products, among the path's states that it calculated. In r²SCAN+rVV10 it's from the adsorbed complex to the products apart.", "eV": {"r²SCAN+rVV10": 1.87, "HSE06-D3(BJ)": 1.74, "rev-vdW-DF2": 1.46, "RPBE": 0.46, "ωB97M-V": 1.82}, "agreement": "The slab's 4 methods with dispersion span 0.41 eV, or 22% of r²SCAN+rVV10's value.", "zero_point_term_to_add_eV": {"r²SCAN+rVV10": -0.07}}, {"quantity": "adsorption energy", "definition": "The energy of the adsorbed complex less that of the reactants apart. It's negative where the gas binds. That state is a chemically bound adduct, with Al161–F145 formed. Only places near the reacting sites were searched.", "eV": {"r²SCAN+rVV10": -1.85, "HSE06-D3(BJ)": -1.74, "rev-vdW-DF2": -1.45, "RPBE": -0.3, "ωB97M-V": -1.82}, "agreement": "The slab's 4 methods with dispersion agree on the sign, and span 0.40 eV, or 22% of r²SCAN+rVV10's value. RPBE, without dispersion, has the same sign as r²SCAN+rVV10.", "zero_point_term_to_add_eV": {"r²SCAN+rVV10": 0.07}}, {"quantity": "reaction energy", "definition": "The energy of the products apart less that of the reactants apart. It's negative where the step releases energy. The surface after was relaxed from this path's end, and may not be in its lowest form.", "eV": {"r²SCAN+rVV10": 0.02, "HSE06-D3(BJ)": 0.0, "rev-vdW-DF2": 0.01, "RPBE": 0.15, "ωB97M-V": 0.01}, "agreement": "The slab's 4 methods with dispersion span 0.02 eV.", "zero_point_term_to_add_eV": {"r²SCAN+rVV10": 0.0}}, {"quantity": "reaction energy before anything leaves", "definition": "The energy of the path's end less that of the reactants apart.", "eV": {"r²SCAN+rVV10": -1.81, "HSE06-D3(BJ)": -1.69, "rev-vdW-DF2": -1.43, "RPBE": -0.31, "ωB97M-V": -1.8}, "agreement": "The slab's 4 methods with dispersion agree on the sign, and span 0.38 eV, or 21% of r²SCAN+rVV10's value. RPBE, without dispersion, has the same sign as r²SCAN+rVV10.", "zero_point_term_to_add_eV": {"r²SCAN+rVV10": 0.07}}, {"quantity": "desorption energy of what leaves", "definition": "The energy of the products apart less that of the path's end. It includes the surface's relaxation afterwards, and no barrier to it was searched for.", "eV": {"r²SCAN+rVV10": 1.83, "HSE06-D3(BJ)": 1.69, "rev-vdW-DF2": 1.44, "RPBE": 0.46, "ωB97M-V": 1.81}, "agreement": "The slab's 4 methods with dispersion agree on the sign, and span 0.39 eV, or 21% of r²SCAN+rVV10's value. RPBE, without dispersion, has the same sign as r²SCAN+rVV10.", "zero_point_term_to_add_eV": {"r²SCAN+rVV10": -0.07}}, {"quantity": "energy of the deepest bound state that a separate search found", "definition": "From the reactants apart. The potential proposed it, and DFT relaxed it. The way into it wasn't calculated. In it the exchange is done, and the molecule that is to leave is still adsorbed. It has the bonds Hf24–F145 2.08, Hf30–Cl162 2.35, F145–Al161 1.84, F148–Al161 1.85, Al161–C163 1.93 and Al161–C167 1.93 Å.", "eV": {"r²SCAN+rVV10": -2.04, "HSE06-D3(BJ)": -1.91, "rev-vdW-DF2": -1.59, "RPBE": -0.33, "ωB97M-V": -2.02}, "agreement": "The slab's 4 methods with dispersion agree on the sign, and span 0.45 eV, or 22% of r²SCAN+rVV10's value. RPBE, without dispersion, has the same sign as r²SCAN+rVV10."}, {"quantity": "rise from that state", "definition": "The energy of the leaving gas and the surface after the step, less that state's. It is the leaving molecule's desorption (with any later settling of the surface), after the exchange, from the most strongly bound state that a separate search found. It matters only if the molecule reaches that state. The other values count from the path's own states.", "eV": {"r²SCAN+rVV10": 2.06, "HSE06-D3(BJ)": 1.91, "rev-vdW-DF2": 1.6, "RPBE": 0.48, "ωB97M-V": 2.02}, "agreement": "The slab's 4 methods with dispersion span 0.46 eV, or 22% of r²SCAN+rVV10's value."}], "rate_constants": {"about": "log₁₀ of rates in s⁻¹ over one saddle at one site, by harmonic transition-state theory. Each takes its method's energies, and r²SCAN+rVV10's quantum vibrations of the atoms that the zero-point terms cover, with those under 50 cm⁻¹ raised to that. The spread is that of the methods with dispersion. It isn't the whole error, since tunnelling, other paths, anharmonic motion and the other atoms' entropy are left out. None is given where a barrier is too low for the theory, or from a molecule that the method binds by under 3kT. They haven't been checked against measurements, and aren't rates of growth or etching.", "tables": [{"of": "From the adsorbed complex over the saddle. The molecule can desorb instead, so this doesn't rank gases by how readily they react. The products lie above this saddle, so the whole step can be far slower.", "rates": [{"celsius": 150, "log10_per_second": {"r²SCAN+rVV10": 9.0, "HSE06-D3(BJ)": 9.0, "rev-vdW-DF2": 9.9, "RPBE": 10.6, "ωB97M-V": 9.8}, "spread_in_decades": 0.9}, {"celsius": 250, "log10_per_second": {"r²SCAN+rVV10": 9.7, "HSE06-D3(BJ)": 9.7, "rev-vdW-DF2": 10.4, "RPBE": 11.0, "ωB97M-V": 10.3}, "spread_in_decades": 0.7}, {"celsius": 350, "log10_per_second": {"r²SCAN+rVV10": 10.2, "HSE06-D3(BJ)": 10.1, "rev-vdW-DF2": 10.7, "RPBE": 11.2, "ωB97M-V": 10.7}, "spread_in_decades": 0.6}]}, {"of": "Backwards from the path's end over the saddle. The molecule can desorb instead, so this doesn't rank gases by how readily they react.", "rates": [{"celsius": 150, "log10_per_second": {"r²SCAN+rVV10": 9.7, "HSE06-D3(BJ)": 9.7, "rev-vdW-DF2": 10.3, "RPBE": 10.6, "ωB97M-V": 10.1}, "spread_in_decades": 0.6}, {"celsius": 250, "log10_per_second": {"r²SCAN+rVV10": 10.3, "HSE06-D3(BJ)": 10.3, "rev-vdW-DF2": 10.8, "RPBE": 11.0, "ωB97M-V": 10.6}, "spread_in_decades": 0.5}, {"celsius": 350, "log10_per_second": {"r²SCAN+rVV10": 10.7, "HSE06-D3(BJ)": 10.7, "rev-vdW-DF2": 11.1, "RPBE": 11.3, "ωB97M-V": 10.9}, "spread_in_decades": 0.4}]}]}, "notes": ["The potential also found a route to the products apart with no saddle, whose top it puts at +0.0 eV, so the gas may be able to leave without crossing this one.", "The bond Al161–F148 is already made at the path's start, so the reagent is chemically bound there, and any barrier to that bond's forming is unknown."], "states": {"about": "All of these are r²SCAN+rVV10's, unless a key names another method. An atom's number is its place in the cell, and a bonded neighbour is any atom within about 1.3 times the sum of the covalent radii, which at a saddle can be a mere contact. Energies count from the surface before the step, with any arriving gas far away. An imaginary wavenumber is from DFT's curvature along a direction that the optimiser's model gave, so its size is a lower limit. A slab's gap and edges are those of the whole thin slab at its k-points, surface states and underside included, so they aren't the material's own. Where a molecule has no bound empty level, its LUMO is a state of its box. The dipole is the whole cell's, and is positive where its positive end is on top.", "in_order": [{"state": "the surface before the step", "is": "a minimum", "lengths_Å": {"F148–Hf30": 1.87}, "bonded_neighbours_Å": {"Hf30": "F148 1.87, F128 2.01, F134 2.02, F117 2.02, F139 2.04, F109 2.11", "F148": "Hf30 1.87"}, "bader_charges_e": {"Hf30": 2.91, "F148": -0.66}, "gap_eV": {"r²SCAN+rVV10": 6.04, "HSE06-D3(BJ)": 7.61}, "band_edges_from_the_vacuum_eV": {"r²SCAN+rVV10": {"highest_filled": -10.82, "lowest_empty": -4.78}, "HSE06-D3(BJ)": {"highest_filled": -11.98, "lowest_empty": -4.38}}, "dipole_e_Å": 0.0}, {"state": "the arriving gas", "is": "a molecule of AlC₂H₆Cl", "lengths_Å": {"Al161–Cl162": 2.11}, "bonded_neighbours_Å": {"Al161": "C167 1.94, C163 1.94, Cl162 2.11", "Cl162": "Al161 2.11"}, "bader_charges_e": {"Al161": 2.36, "Cl162": -0.85}, "homo_lumo_gap_eV": {"r²SCAN+rVV10": 5.82, "HSE06-D3(BJ)": 6.49}}, {"state": "the adsorbed complex", "is": "a minimum off the path, the lowest that was found with the gas whole, which may lie at another site", "energy_eV": -1.85, "lengths_Å": {"Al161–Cl162": 2.35, "Al161–F145": 1.84, "Cl162–Hf30": 2.52}, "bonded_neighbours_Å": {"Hf30": "F148 1.88, F109 2.06, F134 2.07, F128 2.08, F117 2.11, F139 2.16, Cl162 2.52", "F145": "Al161 1.84, Hf24 2.08", "Al161": "F145 1.84, C167 1.93, C163 1.93, Cl162 2.35", "Cl162": "Al161 2.35, Hf30 2.52"}, "bader_charges_e": {"Hf30": 2.87, "F145": -0.84, "Al161": 2.42, "Cl162": -0.74, "sum over the atoms from the gas": 0.2}, "gap_eV": {"r²SCAN+rVV10": 2.71, "HSE06-D3(BJ)": 3.77}, "dipole_e_Å": 0.25, "other_bonds_since_the_reactants": "F145–Al161 formed"}, {"state": "the path's start", "is": "a minimum", "energy_eV": -1.69, "lengths_Å": {"Cl162–Hf30": 2.51, "Al161–F148": 1.84, "Al161–Cl162": 2.38, "F148–Hf30": 2.08}}, {"state": "the saddle", "is": "a saddle", "energy_eV": -1.56, "lengths_Å": {"Cl162–Hf30": 2.42, "Al161–F148": 1.81, "Al161–Cl162": 2.73, "F148–Hf30": 2.12}, "angles_deg": {"Al161–Cl162–Hf30": 86, "F148–Hf30–Cl162": 75, "Cl162–Al161–F148": 72, "Hf30–F148–Al161": 128}, "imaginary_wavenumber_per_cm": 114, "bonded_neighbours_Å": {"Hf30": "F134 2.02, F117 2.03, F128 2.06, F139 2.09, F148 2.12, F109 2.12, Cl162 2.42", "F148": "Al161 1.81, Hf30 2.12", "Al161": "F148 1.81, C167 1.93, C163 1.93, Cl162 2.73", "Cl162": "Hf30 2.42, Al161 2.73"}, "bader_charges_e": {"Hf30": 2.88, "F148": -0.85, "Al161": 2.41, "Cl162": -0.66}, "gap_eV": {"r²SCAN+rVV10": 2.67, "HSE06-D3(BJ)": 3.72}, "dipole_e_Å": 0.23}, {"state": "the path's end", "is": "a minimum", "energy_eV": -1.81, "lengths_Å": {"Cl162–Hf30": 2.34, "Al161–F148": 1.84, "Al161–Cl162": 3.8, "F148–Hf30": 2.1}, "bonded_neighbours_Å": {"Hf30": "F134 2.05, F117 2.05, F128 2.09, F148 2.10, F109 2.13, F139 2.14, Cl162 2.34", "F148": "Al161 1.84, Hf30 2.10", "Al161": "F148 1.84, F150 1.89, C167 1.93, C163 1.93", "Cl162": "Hf30 2.34"}, "bader_charges_e": {"Hf30": 2.86, "F148": -0.84, "Al161": 2.46, "Cl162": -0.6}, "gap_eV": {"r²SCAN+rVV10": 2.4, "HSE06-D3(BJ)": 3.46}, "dipole_e_Å": 0.08, "other_bonds_since_the_reactants": "F150–Al161 formed"}, {"state": "the surface after the step", "is": "a minimum", "lengths_Å": {"Cl162–Hf30": 2.3}, "bonded_neighbours_Å": {"Hf30": "F128 2.00, F134 2.02, F117 2.02, F139 2.04, F109 2.11, Cl162 2.30", "Cl162": "Hf30 2.30"}, "bader_charges_e": {"Hf30": 2.82, "Cl162": -0.57}, "gap_eV": {"r²SCAN+rVV10": 4.68, "HSE06-D3(BJ)": 5.77}, "band_edges_from_the_vacuum_eV": {"r²SCAN+rVV10": {"highest_filled": -9.41, "lowest_empty": -4.73}, "HSE06-D3(BJ)": {"highest_filled": -10.1, "lowest_empty": -4.32}}, "dipole_e_Å": 0.04}, {"state": "the leaving gas", "is": "a molecule of AlC₂H₆F", "lengths_Å": {"Al161–F148": 1.66}, "bonded_neighbours_Å": {"F148": "Al161 1.66", "Al161": "F148 1.66, C163 1.94, C167 1.94"}, "bader_charges_e": {"F148": -0.89, "Al161": 2.41}, "homo_lumo_gap_eV": {"r²SCAN+rVV10": 6.16, "HSE06-D3(BJ)": 6.69}}]}, "structures": {"about": "Positions in Å of the reacting groups and the atoms that hold them, with the vacuum along +z. The minima and saddles are r²SCAN+rVV10's. The slab is periodic in its plane, so two bonded atoms may be printed a cell apart.", "the path's start": "Hf30 4.17 6.53 17.88; F109 5.41 5.96 16.32; F117 3.96 4.52 18.12; F128 5.87 7.64 18.12; F134 3.60 8.34 17.21; F139 2.88 6.09 16.31; F148 2.30 6.63 18.78; F150 -0.93 8.20 18.84; Al161 2.24 6.52 20.62; Cl162 4.60 6.48 20.35; C163 1.70 8.24 21.31; H164 0.73 8.53 20.89; H165 1.57 8.20 22.40; H166 2.39 9.04 21.08; C167 1.74 4.77 21.27; H168 2.42 3.98 20.96; H169 1.74 4.79 22.36; H170 0.74 4.48 20.95", "the saddle": "Hf30 4.11 6.55 17.91; F109 5.44 5.97 16.36; F117 3.92 4.53 18.11; F128 5.89 7.55 18.21; F134 3.70 8.36 17.10; F139 2.90 6.07 16.27; F148 2.11 6.86 18.51; F150 -0.52 7.79 18.86; Al161 1.47 7.04 20.20; Cl162 4.16 6.57 20.33; C163 1.48 8.77 21.06; H164 0.93 9.53 20.50; H165 0.99 8.66 22.03; H166 2.48 9.17 21.24; C167 0.70 5.40 20.86; H168 1.43 4.59 20.94; H169 0.30 5.58 21.87; H170 -0.12 5.04 20.24", "the path's end": "Hf30 4.14 6.54 17.95; F109 5.47 5.95 16.40; F117 3.90 4.51 18.05; F128 5.80 7.80 18.01; F134 3.55 8.33 17.13; F139 2.88 6.04 16.30; F148 2.20 6.80 18.70; F150 -0.39 7.60 18.86; Al161 0.99 7.09 20.05; Cl162 4.71 6.34 20.21; C163 1.41 8.69 21.05; H164 1.04 9.61 20.60; H165 0.96 8.61 22.04; H166 2.48 8.83 21.19; C167 0.49 5.40 20.83; H168 1.38 4.82 21.10; H169 -0.06 5.58 21.76; H170 -0.13 4.76 20.20", "the deeper bound state": "Hf24 2.99 2.65 17.83; Hf30 4.32 6.51 17.87; F109 5.38 6.00 16.20; F117 3.99 4.44 17.92; F128 5.72 8.05 17.85; F134 3.39 8.28 17.34; F139 2.83 6.04 16.37; F145 1.70 3.92 18.86; F148 2.69 6.39 19.11; Al161 1.82 5.18 20.20; Cl162 5.73 5.88 19.64; C163 3.07 4.47 21.49; H164 2.55 3.76 22.15; H165 3.92 3.95 21.07; H166 3.47 5.26 22.14; C167 0.07 5.90 20.55; H168 0.13 6.86 21.07; H169 -0.56 6.06 19.68; H170 -0.49 5.22 21.21"}, "run_times": ["search for a molecule's low forms with the learned potential OrbMol-v2, 2 runs (10 atoms): 18 to 21 s each on 8 vCPUs (AMD EPYC).", "search for the step's paths with the learned potential PET-MAD and D3(BJ) (170 atoms): 12,833 s on 16 vCPUs (Intel Xeon).", "r²SCAN+rVV10 relaxation, with the learned potential PET-MAD choosing the steps, 13 runs (160 to 170 atoms): 63 to 528 s each on 16 vCPUs (AMD EPYC, Intel Xeon).", "r²SCAN+rVV10 single point, with a search for lower electronic states, 16 runs (160 to 170 atoms): 126 to 1,413 s each on 16 vCPUs (AMD EPYC, Intel Xeon).", "r²SCAN+rVV10 relaxation of a molecule in the DFT code, with the learned potential PET-MAD choosing the steps, 3 runs (10 atoms): 19 to 34 s each on 8 vCPUs (AMD EPYC).", "r²SCAN+rVV10 single point of a molecule in the DFT code, with a search for lower electronic states, 5 runs (10 atoms): 26 to 77 s each on 8 vCPUs (AMD EPYC, Intel Xeon).", "r²SCAN+rVV10 search for saddles and their ends in the DFT code, with the learned potential PET-MAD choosing the steps (170 atoms): 10,868 s on 16 vCPUs (Intel Xeon).", "rev-vdW-DF2 single point of a molecule in the DFT code, with a search for lower electronic states, 4 runs (10 atoms): 18 to 93 s each on 8 vCPUs (AMD EPYC, Intel Xeon).", "RPBE single point of a molecule in the DFT code, with a search for lower electronic states, 4 runs (10 atoms): 11 to 63 s each on 8 vCPUs (AMD EPYC, Intel Xeon).", "HSE06-D3(BJ) single point of a molecule in the DFT code, with a search for lower electronic states, 4 runs (10 atoms): 29 to 127 s each on 8 vCPUs (AMD EPYC, Intel Xeon).", "ωB97M-V single point of a molecule in the DFT code, with a search for lower electronic states, 2 runs (10 atoms): 50 to 231 s each on 8 vCPUs (AMD EPYC, Intel Xeon).", "rev-vdW-DF2 single point, with a search for lower electronic states, 4 runs (160 to 170 atoms): 73 to 193 s each on 16 vCPUs (AMD EPYC, AMD EPYC 9755).", "RPBE single point, with a search for lower electronic states, 4 runs (160 to 170 atoms): 57 to 174 s each on 16 vCPUs (AMD EPYC, Intel Xeon).", "HSE06-D3(BJ) single point, with a search for lower electronic states, 2 runs (160 to 170 atoms): 26 to 28 s each on one H100.", "ωB97M-V single point, with a search for lower electronic states, 3 runs (160 atoms): 65 to 73 s each on one H200.", "rev-vdW-DF2 single points on 4 structures in the DFT code, with a search for lower electronic states (170 atoms): 1,119 s on 16 vCPUs (Intel Xeon).", "RPBE single points on 4 structures in the DFT code, with a search for lower electronic states (170 atoms): 1,859 s on 16 vCPUs (Intel Xeon).", "HSE06-D3(BJ) single points on 4 structures in the DFT code, with a search for lower electronic states (170 atoms): 4,529 s on 16 vCPUs (Intel Xeon).", "a run of the DFT code that needed more memory (170 atoms): 8,541 s on 16 vCPUs (Intel Xeon).", "ωB97M-V single points on 4 structures in the DFT code, with a search for lower electronic states (170 atoms): 11,733 s on 32 vCPUs (Intel Xeon).", "r²SCAN+rVV10 force constants by finite differences in the DFT code, 5 runs (160 to 170 atoms): 487 to 4,684 s each on 16 vCPUs (AMD EPYC, Intel Xeon).", "r²SCAN+rVV10 force constants by finite differences in the DFT code, 2 runs (10 atoms): 241 to 707 s each on 8 vCPUs (AMD EPYC, Intel Xeon).", "search for bound states with the learned potential PET-MAD and D3(BJ) (170 atoms): 366 s on 16 vCPUs (Intel Xeon).", "ωB97M-V single point, with a search for lower electronic states (170 atoms): 76 s on one H100.", "HSE06-D3(BJ) single point, with a search for lower electronic states, 2 runs (160 atoms): 26 to 29 s each on one H200.", "search for low forms with the learned potential PET-MAD and D3(BJ) (160 atoms): 2,476 s on 16 vCPUs (AMD EPYC).", "r²SCAN+rVV10 relaxation of a molecule in the DFT code, with the learned potential OrbMol-v2 choosing the steps, 2 runs (10 atoms): 19 to 28 s each on 16 vCPUs (AMD EPYC).", "a run of the DFT code that needed more memory, 2 runs (10 atoms): 33 to 49 s each on 8 vCPUs (AMD EPYC).", "ωB97M-V single point of a molecule in the DFT code, with a search for lower electronic states, 2 runs (10 atoms): 17 to 19 s each on one H200."]}